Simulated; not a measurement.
{"formula": "NdCu9Sn4", "space_group": "I4/mcm", "property": "Bader charges", "method": {"name": "r²SCAN, with Bader's analysis of the density", "program": "our DFT code", "known_error": "In our tests on ten compounds of lanthanides with 4f in the core, our DFT code's charge on the lanthanide was 0.03 to 0.08 e higher than VASP's, and no other element's differed by more."}, "notes": ["A Bader charge is not an oxidation state: in a salt it's usually smaller, and in an alloy it also counts how the atoms share the space.", "Our own script averages the atoms' charges, and gives any maximum of the density on a bond between two like atoms of a non-metal or metalloid to those atoms.", "Electrons between the atoms, as in an electride, count as an atom's unless the density has a maximum there.", "The values leave out spin–orbit coupling.", "The remaining notes are on the crystal's structure and ground state.", "Nd is calculated as trivalent, with its 4f electrons held in the core, so their moment and levels are left out. Its PAW file is pslibrary's, regenerated with an added f projector that was set by agreement with VASP.", "The ground state's values with spin–orbit coupling are our DFT code's without it, plus the changes that VASP finds in r²SCAN, since our DFT code can't add it with our PAW files that hold 4f electrons in the core."], "values": {"mean_charges_e": {"Nd": 1.56, "Cu": -0.18, "Sn": 0.01}, "mean_basin_volumes_Å3": {"Nd": 21.9, "Cu": 13.6, "Sn": 20.3}}, "structure": {"cell": {"a": 8.564, "c": 12.318}, "sites": [["Nd", "4a", 0, 0, 0.25], ["Cu", "4d", 0, 0.5, 0], ["Cu", "16k", 0.0549, 0.2006, 0], ["Cu", "16l", 0.1082, 0.6082, 0.3265], ["Sn", "16l", 0.1854, 0.6854, 0.1269]], "relaxed_in": "r²SCAN", "starting_structure": "a calculated one from the Materials Project"}, "ground_state": {"method": "r²SCAN", "program": "our DFT code", "energy_above_hull_meV_per_atom": 0, "magnetic_order_without_4f_moments": "none"}, "run_times": {"this_property": ["Our DFT code, r²SCAN single point with Bader charges (28 atoms, 200 k-points): 52 s on 16 vCPUs (Intel Xeon)."]}}